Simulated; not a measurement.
{"formula": "Ag2SnSiS4", "space_group": "Pmn2_1", "property": "infrared spectrum", "method": {"name": "r²SCAN, from the harmonic vibrations at Γ and the Born charges", "program": "dft", "known_error": "In our tests of r²SCAN on 200 measured infrared and Raman lines of 41 crystals, half of the frequencies were within 1.6% and nine in ten within 7%, soft ones worst, but no intensity was compared with a measurement."}, "notes": ["By symmetry, the optical modes are 10A2, seen in Raman spectra alone; and 13A1 + 9B1 + 13B2, seen in both Raman and infrared spectra.", "Only a few kinds of bond are examined in naming a mode's motion, so it may also stretch others.", "The lines are at their harmonic, transverse frequencies. Stability away from Γ wasn't calculated. Intensities are areas, averaged over directions and for a mole of the formula as it's written. A relative one has the largest as 100, and is null where symmetry forbids the line. Brackets give the direction of the field that is absorbed. Only the main shares of the kinetic energy are given.", "The values leave out spin–orbit coupling.", "The remaining notes are on the crystal's structure and ground state.", "r²SCAN puts Cu's and Ag's filled d levels too high, so such a compound's gap is typically 0.6 to 1.1 eV too narrow, and can close."], "values": {"infrared_active_lines": 35, "strongest_line_cm-1": 504, "its_intensity_km_per_mol": 1282, "total_intensity_km_per_mol": 3755, "highest_polar_longitudinal_frequency_cm-1": 547, "lines": [{"frequency_cm-1": 34, "symmetry": "A2", "relative_intensity": null, "raman_active": true, "kinetic_energy": "Ag 86%"}, {"frequency_cm-1": 40, "symmetry": "A1 (∥ c)", "relative_intensity": 0, "raman_active": true, "kinetic_energy": "Ag 79%"}, {"frequency_cm-1": 45, "symmetry": "B1 (∥ a)", "relative_intensity": 0, "raman_active": true, "kinetic_energy": "Ag 90%"}, {"frequency_cm-1": 46, "symmetry": "A2", "relative_intensity": null, "raman_active": true, "kinetic_energy": "Ag 79%"}, {"frequency_cm-1": 47, "symmetry": "B2 (∥ b)", "relative_intensity": 0, "raman_active": true, "kinetic_energy": "Ag 47%, Sn 35%"}, {"frequency_cm-1": 49, "symmetry": "A1 (∥ c)", "relative_intensity": 0, "raman_active": true, "kinetic_energy": "Sn 53%, Ag 29%, S 16%"}, {"frequency_cm-1": 51, "symmetry": "B1 (∥ a)", "relative_intensity": 0, "raman_active": true, "kinetic_energy": "Ag 52%, Sn 30%, S 17%"}, {"frequency_cm-1": 53, "symmetry": "A2", "relative_intensity": null, "raman_active": true, "kinetic_energy": "Ag 59%, Sn 24%, S 16%"}, {"frequency_cm-1": 56, "symmetry": "B2 (∥ b)", "relative_intensity": 0, "raman_active": true, "kinetic_energy": "Ag 70%, Sn 15%"}, {"frequency_cm-1": 62, "symmetry": "B1 (∥ a)", "relative_intensity": 1, "raman_active": true, "kinetic_energy": "Ag 86%"}, {"frequency_cm-1": 65, "symmetry": "B2 (∥ b)", "relative_intensity": 0, "raman_active": true, "kinetic_energy": "Sn 66%, Ag 26%"}, {"frequency_cm-1": 67, "symmetry": "A2", "relative_intensity": null, "raman_active": true, "kinetic_energy": "Ag 50%, Sn 41%"}, {"frequency_cm-1": 70, "symmetry": "A1 (∥ c)", "relative_intensity": 0, "raman_active": true, "kinetic_energy": "Sn 50%, Ag 38%"}, {"frequency_cm-1": 83, "symmetry": "A1 (∥ c)", "relative_intensity": 0, "raman_active": true, "kinetic_energy": "Ag 68%, Sn 27%"}, {"frequency_cm-1": 90, "symmetry": "B2 (∥ b)", "relative_intensity": 0, "raman_active": true, "kinetic_energy": "Ag 75%, Sn 15%"}, {"frequency_cm-1": 102, "symmetry": "A2", "relative_intensity": null, "raman_active": true, "kinetic_energy": "S 66%, Sn 24%", "motion": "stretches Sn–S"}, {"frequency_cm-1": 104, "symmetry": "B1 (∥ a)", "relative_intensity": 50, "raman_active": true, "kinetic_energy": "S 61%, Sn 31%", "motion": "stretches Sn–S"}, {"frequency_cm-1": 123, "symmetry": "B2 (∥ b)", "relative_intensity": 6, "raman_active": true, "kinetic_energy": "S 54%, Ag 19%, Sn 16%", "motion": "stretches Ag–S"}, {"frequency_cm-1": 133, "symmetry": "A1 (∥ c)", "relative_intensity": 0, "raman_active": true, "kinetic_energy": "S 64%, Ag 17%, Si 16%", "motion": "shifts SiS₄ groups"}, {"frequency_cm-1": 143, "symmetry": "A1 (∥ c)", "relative_intensity": 15, "raman_active": true, "kinetic_energy": "S 52%, Ag 19%, Si 16%", "motion": "shifts SiS₄ groups"}, {"frequency_cm-1": 163, "symmetry": "B2 (∥ b)", "relative_intensity": 0, "raman_active": true, "kinetic_energy": "S 59%, Si 20%", "motion": "shifts SiS₄ groups"}, {"frequency_cm-1": 170, "symmetry": "A2", "relative_intensity": null, "raman_active": true, "kinetic_energy": "S 85%", "motion": "turns SiS₄ groups"}, {"frequency_cm-1": 184, "symmetry": "B1 (∥ a)", "relative_intensity": 2, "raman_active": true, "kinetic_energy": "S 76%", "motion": "stretches Ag–S"}, {"frequency_cm-1": 200, "symmetry": "A1 (∥ c)", "relative_intensity": 0, "raman_active": true, "kinetic_energy": "S 94%", "motion": "stretches Sn–S"}, {"frequency_cm-1": 207, "symmetry": "A2", "relative_intensity": null, "raman_active": true, "kinetic_energy": "S 85%", "motion": "turns SiS₄ groups"}, {"frequency_cm-1": 208, "symmetry": "B1 (∥ a)", "relative_intensity": 0, "raman_active": true, "kinetic_energy": "S 99%", "motion": "turns SiS₄ groups"}, {"frequency_cm-1": 209, "symmetry": "B2 (∥ b)", "relative_intensity": 2, "raman_active": true, "kinetic_energy": "S 87%", "motion": "stretches Sn–S"}, {"frequency_cm-1": 222, "symmetry": "B2 (∥ b)", "relative_intensity": 0, "raman_active": true, "kinetic_energy": "S 83%", "motion": "bends SiS₄ groups"}, {"frequency_cm-1": 226, "symmetry": "A1 (∥ c)", "relative_intensity": 0, "raman_active": true, "kinetic_energy": "S 79%", "motion": "stretches Sn–S"}, {"frequency_cm-1": 226, "symmetry": "A2", "relative_intensity": null, "raman_active": true, "kinetic_energy": "S 95%", "motion": "bends SiS₄ groups"}, {"frequency_cm-1": 246, "symmetry": "B1 (∥ a)", "relative_intensity": 0, "raman_active": true, "kinetic_energy": "S 94%", "motion": "bends SiS₄ groups"}, {"frequency_cm-1": 252, "symmetry": "B1 (∥ a)", "relative_intensity": 0, "raman_active": true, "kinetic_energy": "S 84%", "motion": "bends SiS₄ groups"}, {"frequency_cm-1": 258, "symmetry": "A1 (∥ c)", "relative_intensity": 12, "raman_active": true, "kinetic_energy": "S 81%, Si 16%", "motion": "bends SiS₄ groups"}, {"frequency_cm-1": 262, "symmetry": "B2 (∥ b)", "relative_intensity": 0, "raman_active": true, "kinetic_energy": "S 87%", "motion": "bends SiS₄ groups"}, {"frequency_cm-1": 270, "symmetry": "A2", "relative_intensity": null, "raman_active": true, "kinetic_energy": "S 89%", "motion": "bends SiS₄ groups"}, {"frequency_cm-1": 277, "symmetry": "B2 (∥ b)", "relative_intensity": 8, "raman_active": true, "kinetic_energy": "S 88%", "motion": "bends SiS₄ groups"}, {"frequency_cm-1": 277, "symmetry": "A1 (∥ c)", "relative_intensity": 0, "raman_active": true, "kinetic_energy": "S 87%", "motion": "bends SiS₄ groups"}, {"frequency_cm-1": 389, "symmetry": "B2 (∥ b)", "relative_intensity": 1, "raman_active": true, "kinetic_energy": "S 98%", "motion": "stretches Si–S symmetrically"}, {"frequency_cm-1": 389, "symmetry": "A1 (∥ c)", "relative_intensity": 0, "raman_active": true, "kinetic_energy": "S 97%", "motion": "stretches Si–S symmetrically"}, {"frequency_cm-1": 465, "symmetry": "A1 (∥ c)", "relative_intensity": 49, "raman_active": true, "kinetic_energy": "Si 58%, S 42%", "motion": "stretches Si–S antisymmetrically"}, {"frequency_cm-1": 474, "symmetry": "B2 (∥ b)", "relative_intensity": 0, "raman_active": true, "kinetic_energy": "Si 61%, S 39%", "motion": "stretches Si–S antisymmetrically"}, {"frequency_cm-1": 496, "symmetry": "A1 (∥ c)", "relative_intensity": 0, "raman_active": true, "kinetic_energy": "Si 61%, S 39%", "motion": "stretches Si–S antisymmetrically"}, {"frequency_cm-1": 504, "symmetry": "B1 (∥ a)", "relative_intensity": 100, "raman_active": true, "kinetic_energy": "Si 66%, S 34%", "motion": "stretches Si–S antisymmetrically"}, {"frequency_cm-1": 513, "symmetry": "B2 (∥ b)", "relative_intensity": 39, "raman_active": true, "kinetic_energy": "Si 63%, S 37%", "motion": "stretches Si–S antisymmetrically"}, {"frequency_cm-1": 523, "symmetry": "A2", "relative_intensity": null, "raman_active": true, "kinetic_energy": "Si 66%, S 34%", "motion": "stretches Si–S antisymmetrically"}]}, "structure": {"cell": {"a": 9.064, "b": 6.502, "c": 6.184}, "sites": [["Ag", "4b", 0.2521, 0.2034, 0], ["Sn", "2a", 0, 0.2665, 0.4628], ["Si", "2a", 0, 0.6645, 1.0016], ["S", "2a", 0, 0.3521, 0.8879], ["S", "2a", 0, 0.6562, 0.3525], ["S", "4b", 0.1954, 0.8149, 0.9045]], "relaxed_in": "r²SCAN", "starting_structure": "a calculated one from the Alexandria database"}, "ground_state": {"method": "r²SCAN", "program": "dft", "energy_above_hull_meV_per_atom": 11, "magnetic_order": "none"}, "notes_on_the_results": {"notes": ["The Born charges, as means over directions and each element's atoms, are 1.04 for Ag, 3.43 for Sn, 3.19 for Si and −2.17 for S. A line's dipole needn't follow from the mean Born charges, since their principal values run from 2.33 to 4.85 for Sn, from 2.66 to 3.90 for Si and from −4.47 to −1.06 for S."]}, "run_times": {"this_property": ["r²SCAN DFPT Γ-point phonons, permittivity and Born charges with their ground state (16 atoms, 54 k-points, 180-point k-mesh for the density and further k-points of its own for the field's response): 1.7 min on 16 vCPUs (AMD EPYC)."]}}